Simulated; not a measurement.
{"formula": "Mn3Te2Se2", "space_group": "C2/m", "property": "Bader charges", "method": {"name": "r²SCAN, with Bader's analysis of the density", "program": "our DFT code", "known_error": "In our tests on over 100 crystals, our DFT code's and VASP's mean charges of an element differed by 0.01 e in the median, and by about 0.3 e at most, in perchlorates, where our DFT code's match a calculation with all the electrons."}, "notes": ["A Bader charge is not an oxidation state: in a salt it's usually smaller, and in an alloy it also counts how the atoms share the space.", "Our own script averages the atoms' charges, and gives any maximum of the density on a bond between two like atoms of a non-metal or metalloid to those atoms.", "Electrons between the atoms, as in an electride, count as an atom's unless the density has a maximum there.", "The values leave out spin–orbit coupling.", "The remaining notes are on the crystal's structure and ground state.", "Without a U, r²SCAN can turn an insulating sulfide or selenide with moments into a metal, as r²SCAN did GaV₄S₈ in our tests, though most such metals had no gap in HSE06 either.", "r²SCAN can give a metal moments that are too large, or that the real one lacks, and can choose the wrong order.", "r²SCAN's large moments on Mn made several metals' volumes over 5% too large in our tests."], "caution": "The crystal's structure or ground state is in some doubt; see the notes after the results.", "structure": {"cell": {"a": 14.107, "b": 3.979, "c": 6.631, "beta": 118.61}, "sites": [["Mn", "2a", 0, 0, 0], ["Mn", "4i", 0.2671, 0, 0.2115], ["Te", "4i", 0.3642, 0, 0.6962], ["Se", "4i", 0.119, 0, 0.8006]], "relaxed_in": "r²SCAN", "starting_structure": "a calculated one from the Alexandria database"}, "values": {"mean_charges_e": {"Mn": 1.06, "Te": -0.65, "Se": -0.94}, "mean_basin_volumes_Å3": {"Mn": 12.4, "Te": 33.7, "Se": 29.3}}, "ground_state": {"method": "r²SCAN", "program": "our DFT code", "energy_above_hull_meV_per_atom": 68, "magnetic_order": "antiferromagnetic"}, "notes_on_the_results": {"notes": ["The remaining notes are on the crystal's structure and ground state.", "Against the structure on which the magnetic orders were first compared, the lowest one's relaxation strains the crystal by up to 3.5% and shifts atoms by up to 0.12 Å."]}, "run_times": {"this_property": ["Our DFT code, r²SCAN single point with Bader charges (14 atoms, 288 k-points, spin-polarised): 61 s on 16 vCPUs (Intel Xeon)."]}}